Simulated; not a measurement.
{"fragment": "C2H4", "formula": "C2H4", "face": "CoSi₂(110)", "about": "Part of a network of reactions for the thermal atomic layer deposition of CoSi2 on itself. The slab was cut from the crystal at rev-vdW-DF2's lattice (a = 5.349 Å), and is 7.6 Å thick, with its lowest 60% of atoms held and Co and Si outermost. In rev-vdW-DF2 its surface energy is 16% above that of the lowest face that was tried, (111), at chemical potentials midway between those of the film's equilibria with its two neighbouring solids. In rev-vdW-DF2's tests of this slab with Cl, CO and an adatom, a finer k-mesh than the energies' moved an energy of adsorption by up to 0.03 eV (1.8%), a wider cell (where the site was the same) by 0.02 eV (1.3%), and more held layers by 0.03 eV (1.8%), where the percentages are of those energies' mean size.", "method": "Plane-wave PAW DFT. rev-vdW-DF2 made the structures and vibrations, from starts that learned potentials proposed, and r²SCAN+rVV10, optB88-vdW and RPBE are single points on those structures. optB88-vdW is close kin to rev-vdW-DF2, so their agreement shows little, and RPBE has no dispersion, so it binds large fragments too weakly. A star marks what is adsorbed. Each fragment is alone in its cell on a clean face, where a film that grows is crowded and rough. Energies are electronic, with no zero-point energy unless they say so. The slab is Co30Si60, with its lowest 54 atoms held, in a cell of 1.21 nm² by 22.5 Å, with a dipole correction. Its k-mesh is 2×2 shifted for structures and 3×3 shifted for energies, which are extrapolated from a Gaussian smearing of 0.2 eV. Each energy had a search for lower electronic states. rev-vdW-DF2's also tested for a magnet, and the other methods have spin only where it found one. Free molecules and solids were relaxed in rev-vdW-DF2 too, in cells and meshes of their own, and each method has one cutoff for them and the slab. Atoms count as bonded within 1.22 times the sum of their covalent radii plus 0.1 Å, and hollows of different stacking aren't told apart. Wavenumbers are with the slab held still, so by the reduced mass the stretch of a bond to one of its atoms is too low, by up to about half where that atom is much the lighter.", "search": "The learned potential PET-MAD relaxed 40 starts, which were made by docking it at random sites. It then tried 16 changes to the lowest. Another learned potential relaxed 96 more starts. DFT relaxed 4 of the proposed structures.", "known_errors": ["Against 9 binding energies of H, O and small molecules on Ru, Rh and Ir, derived from measurements, the mean absolute error was 0.33 eV (29% of the mean size) in rev-vdW-DF2, 0.49 (43%) in r²SCAN+rVV10, 0.33 (29%) in optB88-vdW and 0.29 (25%) in RPBE. In rev-vdW-DF2, all of them were too strong. RPBE's error is mostly that of NH₃ and two alkanes, which it binds too weakly or not at all. In rev-vdW-DF2, 7 differences between them of over 0.2 eV (0.61 on average) were 25% off, and 100% had the right sign. So rev-vdW-DF2 missed our pass mark (0.2 eV and 25%, with differences under 50% off and 85% right in sign). Trends between faces are barely tested. No measured case had a halogen, a precursor or a large ligand, or was on Mo or a compound.", "A random 75 early fragments were searched again, about three times as hard and from another seed. In rev-vdW-DF2 that found a state over 0.1 eV lower (3% of a mean formation energy) in 6 of them, by at most 0.8 eV. The larger ones among them had had about 50 to 65 starts on PET-MAD, where later ones have 112."], "adsorption_energy_eV": {"reaction": "C2H4(g) → C2H4*", "rev-vdW-DF2": -1.42, "r²SCAN+rVV10": -1.61, "optB88-vdW": -1.48, "RPBE": -0.85, "range": "0.76 eV, 57% of their mean size (0.19 eV without RPBE)", "signs": "agree"}, "formation_energy_eV": {"reaction": "2 CH4(g) → C2H4* + 2 H2(g)", "rev-vdW-DF2": 0.93, "r²SCAN+rVV10": 1.01, "optB88-vdW": 0.83, "RPBE": 1.58, "range": "0.75 eV, 69% of their mean size (0.18 eV without RPBE)", "signs": "agree"}, "desorption": {"about": "Whole, by detailed balance with an ideal gas, assuming that every collision sticks with no barrier, on 15 sites a nm². It may react sooner. The adsorbate's atoms vibrate harmonically on a rigid slab, with imaginary modes and those under 50 cm⁻¹ raised to that, which understates the entropy of what is loosely bound.", "°C": [200, 300, 400], "rev-vdW-DF2_zero_point_change_on_adsorbing_eV": 0.06, "free_energy_of_adsorption_at_10_Pa_eV": {"rev-vdW-DF2": [-0.15, 0.11, 0.36], "r²SCAN+rVV10": [-0.34, -0.08, 0.18], "optB88-vdW": [-0.21, 0.04, 0.3], "RPBE": [0.42, 0.68, 0.93]}, "log10_rate_constant_per_s": {"rev-vdW-DF2": [2.6, 5.1, 6.8], "r²SCAN+rVV10": [0.6, 3.5, 5.4], "optB88-vdW": [1.9, 4.5, 6.3], "RPBE": [8.7, 10.1, 11.1], "range": [8.1, 6.6, 5.7], "range_without_RPBE": [2.0, 1.6, 1.4]}}, "in_rev-vdW-DF2": {"bonded": "C to 1 Si (×2)", "bonds_to_the_slab_Å": {"C1–Si(s)": [1.92], "C4–Si(s)": [1.92]}, "own_bonds_Å": {"C1–H2": 1.1, "C1–H3": 1.1, "C1–C4": 1.53, "C4–H5": 1.1, "C4–H6": 1.1}, "bader_charge_e": -1.17, "bader_charges_e": {"C1": -0.62, "H2": 0.02, "H3": 0.01, "C4": -0.62, "H5": 0.01, "H6": 0.02}, "work_function_eV": {"clean": 5.09, "with_it": 4.81}, "largest_move_of_a_slab_atom_Å": 0.34, "wavenumbers_cm-1": "115 141 266 476 519 648 706 972 980 1032 1149 1195 1371 1376 2905 2909 2966 2976", "poses_and_their_eV_above_it_on_the_structures_mesh": [["C to 1 Si (×2)", 0.0], ["C to 1 Co (×2)", 0.48], ["C to 1 Co and 1 Si (×2)", 0.76]], "structure_Å": "C1 0.00 0.00 1.76; H2 -0.74 0.35 2.50; H3 0.22 -1.06 1.98; C4 1.29 0.82 1.76; H5 1.07 1.88 1.98; H6 2.03 0.47 2.50; Si(s) -0.79 0.01 0.00; Si(s) 2.08 0.81 0.00"}, "run_times": ["a search for a fragment's poses with the learned potential PET-MAD (96 atoms): 148 s on 16 vCPUs (Intel Xeon).", "relaxations with a learned potential, and not DFT (96 atoms): 7 s on one shared H100.", "rev-vdW-DF2 relaxation of a slab, 5 runs (90 to 96 atoms): 25 to 330 s each on 16 vCPUs (AMD EPYC, Intel Xeon).", "rev-vdW-DF2 single point on a slab, with a search for lower electronic states, 3 runs (90 to 96 atoms): 28 to 313 s each on 16 vCPUs (AMD EPYC).", "r²SCAN+rVV10 single point on a slab, with a search for lower electronic states, 2 runs (90 to 96 atoms): 146 to 234 s each on 16 vCPUs (AMD EPYC, Intel Xeon).", "optB88-vdW single point on a slab, with a search for lower electronic states, 2 runs (90 to 96 atoms): 46 to 52 s each on 16 vCPUs (AMD EPYC, Intel Xeon).", "RPBE single point on a slab, with a search for lower electronic states, 2 runs (90 to 96 atoms): 50 to 51 s each on 16 vCPUs (Intel Xeon).", "rev-vdW-DF2 force constants of an adsorbate by finite differences in the DFT code (96 atoms): 602 s on 16 vCPUs (Intel Xeon)."]}